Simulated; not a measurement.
{"formula": "Eu5Nb4O15", "space_group": "P-3m1", "property": "electric field gradients and quadrupole couplings", "method": {"name": "r²SCAN", "program": "dft", "known_error": "In our tests on 74 crystals, none a known magnet or with a U, 83 quadrupole couplings lay typically 10% from the measured ones, but small ones can be far off, and in four salts with nearly degenerate d orbitals Fe's Mössbauer splittings were mostly 1.6 to 3 times too large."}, "notes": ["The gradients are for atoms at rest. Vzz is the tensor's principal value of largest size. A coupling is the size of eQVzz/h, for the isotope's tabulated quadrupole moment Q (Stone, IAEA, INDC(NDS)-0833, 2021). A site's number counts its element's sites in the structure's order.", "Spin–orbit coupling is left out, which can move the gradients at and beside Eu. In our tests it moved some heavy elements' by next to nothing, and Bi's in Bi₂Se₃ by over half.", "We haven't compared a gradient at Eu with measurement, so the known error doesn't cover it.", "The gradients are those of the magnetic state, whose order, uneven filling of the orbitals or slight distortion can give a site a gradient or an asymmetry that the structure's symmetry forbids. Where it makes a site's atoms differ, the largest is given. An NQR line leaves out the hyperfine field of that order, which would split it.", "The remaining notes are on the crystal's structure and ground state.", "r²SCAN can make the volume of a compound of divalent Eu 5% too small.", "r²SCAN can choose the wrong magnetic order in a metal."], "caution": "The crystal's structure or ground state is in some doubt; see the notes after the results.", "values": {"sites": {"Eu1": {"Vzz_1e21_V_per_m2": -5.81, "asymmetry": 0.0, "isotope": "151Eu", "quadrupole_coupling_size_MHz": 127, "highest_NQR_line_MHz": 38.1}, "Eu2": {"Vzz_1e21_V_per_m2": -6.58, "asymmetry": 0.0, "isotope": "151Eu", "quadrupole_coupling_size_MHz": 144, "highest_NQR_line_MHz": 43.1}, "Eu3": {"Vzz_1e21_V_per_m2": -3.7, "asymmetry": 0.0, "isotope": "151Eu", "quadrupole_coupling_size_MHz": 80.8, "highest_NQR_line_MHz": 24.2}, "Nb1": {"Vzz_1e21_V_per_m2": 6.08, "asymmetry": 0.0, "Vzz_axis": "along c", "isotope": "93Nb", "quadrupole_coupling_size_MHz": 47.0, "highest_NQR_line_MHz": 7.84}, "Nb2": {"Vzz_1e21_V_per_m2": 2.42, "asymmetry": 0.0, "Vzz_axis": "along c", "isotope": "93Nb", "quadrupole_coupling_size_MHz": 18.7, "highest_NQR_line_MHz": 3.12}, "O1": {"Vzz_1e21_V_per_m2": -0.69, "asymmetry": 0.51, "isotope": "17O", "quadrupole_coupling_size_MHz": 0.424, "highest_NQR_line_MHz": 0.122}, "O2": {"Vzz_1e21_V_per_m2": 0.36, "asymmetry": 0.49, "isotope": "17O", "quadrupole_coupling_size_MHz": 0.221, "highest_NQR_line_MHz": 0.064}, "O3": {"Vzz_1e21_V_per_m2": -2.48, "asymmetry": 0.42, "isotope": "17O", "quadrupole_coupling_size_MHz": 1.54, "highest_NQR_line_MHz": 0.446}}}, "structure": {"cell": {"a": 5.639, "c": 11.418}, "sites": [["Eu", "1a", 0, 0, 0], ["Eu", "2d", "1/3", "2/3", 0.2238], ["Eu", "2d", "1/3", "2/3", 0.5614], ["Nb", "2c", 0, 0, 0.32], ["Nb", "2d", "1/3", "2/3", 0.8954], ["O", "3e", 0.5, 0, 0], ["O", "6i", 0.1641, 0.8359, 0.8037], ["O", "6i", 0.1709, 0.8291, 0.3942]], "relaxed_in": "r²SCAN", "starting_structure": "a calculated one from the Materials Project"}, "ground_state": {"method": "r²SCAN", "program": "dft", "energy_above_hull_meV_per_atom": 16, "magnetic_order": "ferrimagnetic", "kind_of_order_is_decided_in_this_method": false}, "notes_on_the_results": {"notes": ["By Löwdin's projections, Nb1's d orbitals hold 3.14 electrons, and dxy + dx²−y² − (dxz + dyz)/2 − dz² is +0.10, with z along the axis of Vzz; Nb2's d orbitals hold 3.16 electrons, and dxy + dx²−y² − (dxz + dyz)/2 − dz² is +0.02, with z along the axis of Vzz. These counts move charge from anions to cations, so they compare only between sites with like neighbours, and to about 0.03 electron. A positive imbalance makes Vzz more positive, but uneven p orbitals, which aren't counted, often outweigh it.", "At Eu1, Eu2, Eu3, O1, O2 and O3, a coarser mesh of k-points may change the gradient by up to a quarter, or by 0.04 × 10²¹ V/m² where it is small.", "The remaining notes are on the crystal's structure and ground state.", "The magnetic order is undecided, since the lowest states are too close to rank with confidence.", "r²SCAN puts europium's filled 4f states too high, which often closes a gap, and then makes its magnetic order unreliable. In that functional the crystal's electrons nearly fill whole bands, so the real one may well be a semiconductor."]}, "run_times": {"this_property": ["r²SCAN single point with electric field gradients, 2 runs (24 atoms, spin-polarised): 76 s (375 k-points) and 96 s (726 k-points) on 16 vCPUs (AMD EPYC).", "r²SCAN single point (24 atoms, 450 k-points, spin-polarised): 1.9 min on 16 vCPUs (AMD EPYC).", "Together these used 76 vCPU-minutes."]}}